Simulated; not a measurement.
{"formula": "HoPdGa", "space_group": "Pnma", "property": "optical response and colour of a metal", "method": {"name": "r²SCAN", "program": "our DFT code", "known_error": "In our tests on 21 metals, its reflectance near 633 nm missed the measured one by 4 percentage points in the median, but by 19 to 28 in copper, TiN and AuAl₂, and in an earlier test by 38 in VN."}, "notes": ["The spectrum is that of independent particles, without local fields or spin–orbit coupling. The free electrons' damping isn't calculated, but taken as 0.1 eV. The transitions between bands are smeared by 0.1 eV, and their lifetimes, which would smooth peaks and dips, are left out.", "A reflectance is a flat surface's at normal incidence, and the colour is that of its mirror reflection in daylight. They and ε are means over polarisations. The film is free-standing and has that mean ε, and the sunlight is AM1.5G. The sphere is far smaller than the wavelength, and a value for a range is a mean over photon energy.", "The 4f electrons of Ho are held in the core, so every transition from or to them is missing.", "The lowest plasmon is taken as the first energy at which ε₁ rises through zero with an ε₂ under 2, or under 5 if that zero is sharp. The strongest peak of energy loss can lie far higher. Over 8 eV ε₁ often grazes zero, so the plasmon can be many eV wide, and another zero could have counted. Its energy hasn't been tested against measurement.", "The remaining notes are on the crystal's structure and ground state.", "Ho is calculated as trivalent, with its 4f electrons held in the core, so their moment and levels are left out. Its PAW file is pslibrary's, regenerated with an added f projector that was set by agreement with VASP."], "caution": "The crystal's structure or ground state is in some doubt; see the notes after the results.", "structure": {"cell": {"a": 6.884, "b": 4.431, "c": 7.552}, "sites": [["Ho", "4c", 0.0162, 0.25, 0.2004], ["Pd", "4c", 0.2829, 0.25, 0.9056], ["Ga", "4c", 0.179, 0.25, 0.5773]], "relaxed_in": "r²SCAN", "starting_structure": "a calculated one from the Materials Project"}, "values": {"unscreened_plasma_energy_of_free_electrons_eV": 4.0, "least_unscreened_plasma_energy_over_polarisations_eV": 3.2, "polarisation_of_plasmon_and_onset": "along a", "lowest_plasmon_eV": 13.59, "interband_onset_eV": null, "reflectance_percent": {"450 nm": 42, "550 nm": 53, "633 nm": 62, "650 nm": 63}, "permittivity_at_633_nm": {"ε1": -6.7, "ε2": 14}, "interband_ε2": {"0.5 eV": 75, "0.75 eV": 61, "1 eV": 37, "1.25 eV": 28, "1.5 eV": 20, "2 eV": 13, "3 eV": 9.0, "5 eV": 7.7}, "plasmonic_quality_−ε1/ε2_at_633_nm": 0.48, "colour_CIELAB": {"L*": 78, "a*": 4, "b*": 12, "C*": 12}, "sunlight_absorbed_by_an_opaque_piece_percent": 39, "daylight_through_a_10_nm_film_percent": 36, "width_of_hyperbolic_range_eV": 0.0, "absorption_of_a_small_sphere_in_water_um2_per_um3": {"400 to 700 nm": 24, "700 to 1350 nm": 5.3}, "mean_interband_ε2_from_800_to_2500_nm": 42}, "ground_state": {"method": "r²SCAN", "program": "our DFT code", "energy_above_hull_meV_per_atom": 0, "magnetic_order_without_4f_moments": "none"}, "notes_on_the_results": {"notes": ["The free electrons' plasma energy is 4.00 eV (4.4 along a, 4.3 along b and 3.2 along c). The plasmon is given for light polarised along a, where the crystal conducts best. That polarisation's ε₁ first rises through zero at 3.13 eV, but with an ε₂ of 8.5 that is too damped to count as a plasmon. The lowest zero that is sharp, or has little loss, is the plasmon at 13.59 eV.", "For light polarised along a, the ε₂ of the transitions between bands is already over 1 at 0.3 eV, the lowest energy that is looked at, so no onset is given. A clear window, in which it stays under 1 just above the plasmon, is looked for only where the plasmon lies under 5 eV.", "At 633 nm, depending on the polarisation, it reflects 64% along a, 66% along b and 56% along c, a contrast of 9 points by the unrounded values.", "The absorption of a small sphere of it in water has no strong, clear peak between 0.5 and 5 eV, but rises to 60 μm² per μm³ by 5 eV. The sphere's plasmon needs ε₁ near −3.5 and a small ε₂.", "From 2.53 eV to 4.74 eV, ε₁ is negative for one polarisation and positive for another, and that is the widest of several such stretches. But to count as hyperbolic it has to be larger in size than ε₂ in both, and no such range is 0.05 eV wide. Within that stretch it comes nearest at 2.76 eV, where ε is −1.1 + 8.6i along a, 2.2 + 6.9i along b and −4.0 + 12i along c.", "The remaining notes are on the crystal's structure and ground state.", "Learned potentials relaxed some other structures of this formula and put them higher, and DFT didn't calculate them, so one may still be lower."]}, "run_times": {"this_property": ["Our DFT code, r²SCAN single point with independent-particle optics (12 atoms, 280 k-points, 107 empty bands): 56 min on 4 vCPUs (AMD EPYC)."]}}